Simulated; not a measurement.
{"formula": "Na2PuSbSe4", "space_group": "P2/m", "property": "effective masses", "method": {"name": "r²SCAN+rVV10 without spin–orbit coupling or phonons, as the bare bands' conductivity masses, averaged over each edge's carriers at 300 K", "program": "The DFT code and BoltzTraP2 26.3.1"}, "notes": ["A carrier's mass is the harmonic mean over directions.", "The distance to the next band is the least at one k-point, among the states within 0.1 eV of the edge.", "A density-of-states mass is that of one band with both spins which would hold as many carriers.", "The moments are held in their order, which a real crystal may have lost at 300 K. Another order, even of nearly the same energy, can halve or double a heavy mass.", "Values are capped at 50 mₑ. A heavier mass is only rough, and the interpolation's noise can make it far too light.", "In reality an actinide's 5f bands are much changed by spin–orbit coupling and by correlation, which are left out, so the figures for any edge that is made of them are only a rough guide.", "Coordinates of k are in the reciprocal axes of the conventional cell.", "The remaining notes are on the crystal's structure and ground state.", "A partly filled 5f shell has several states in r²SCAN, and a calculation can end in one that is up to 0.1 eV per atom above the lowest, with another gap and another ranking of the magnetic orders.", "r²SCAN puts the filled 5f levels of plutonium too high and the empty ones too low, so the real gap may be much wider than r²SCAN's.", "The ground state leaves out spin–orbit coupling, which may narrow its gap.", "r²SCAN+rVV10 can choose the wrong magnetic order, or give one to a crystal that really has none."], "caution": "Some of these results are doubtful; see the notes after them.", "structure": {"cell": {"a": 7.262, "b": 4.163, "c": 7.273, "beta": 109.34}, "sites": [["Na", "1a", 0, 0, 0], ["Na", "1e", 0.5, 0.5, 0], ["Pu", "1f", 0, 0.5, 0.5], ["Sb", "1g", 0.5, 0, 0.5], ["Se", "2m", 0.2492, 0, 0.7352], ["Se", "2n", 0.2583, 0.5, 0.2625]], "relaxed_in": "r²SCAN+rVV10", "starting_structure": "a calculated one from the Alexandria database"}, "values": {"electron_mass_mₑ": 8.8, "electron_masses_by_direction_mₑ": {"along b": 6.2, "at 9° from a": 6.8, "at 9° from the normal to the ab plane": 31}, "electron_density_of_states_mass_mₑ": 8.1, "effective_density_of_conduction_states_at_300_K_per_cm3": 5.8e+20, "conduction_bottom_at": "near k = (0.5, 0.33, −0.5)", "distance_to_the_next_conduction_band_of_its_spin_eV": 0.0, "distance_to_the_conduction_bottom_of_the_other_spin_eV": 0.16, "hole_mass_mₑ": 14, "hole_masses_by_direction_mₑ": {"along b": 9.4, "at 5° from a": 12, "at 5° from the normal to the ab plane": "over 50"}, "hole_density_of_states_mass_mₑ": 5.7, "effective_density_of_valence_states_at_300_K_per_cm3": 3.4e+20, "valence_top_at": "zone-boundary point k = (0.5, 0, 0)", "distance_to_the_next_valence_band_of_its_spin_eV": 0.0, "distance_to_the_valence_top_of_the_other_spin_eV": 0.48}, "ground_state": {"method": "r²SCAN+rVV10", "program": "dft", "energy_above_hull_meV_per_atom": 14, "magnetic_order": "ferromagnetic", "kind_of_order_is_decided_in_this_method": false}, "notes_on_the_results": {"notes": ["Holes, whose edge lies at the zone-boundary point k = (0.5, 0, 0): 9.36 mₑ along b, 11.8 at 5° from a and 54 at 5° from the normal to the ab plane, with a harmonic mean of 14.3. Their density-of-states mass, that of one band with both spins which would hold as many carriers as all their valleys do, is 5.71 mₑ. At the edge's own wavevector, the next band of its spin lies 0.08 eV lower. Among the states within 0.1 eV of the edge, that vertical distance falls to zero. The other spin's edge lies about 0.48 eV lower.", "HSE06 puts the conduction bottom at zone-boundary point k = (0, 0, 0.5), so the electrons' masses may differ from these.", "HSE06 puts the valence top at zone-boundary point k = (0, 0.5, 0), so the holes' masses may differ from these.", "The remaining notes are on the crystal's structure and ground state.", "The ground state's moments on plutonium are the spins alone, without the orbital moments that spin–orbit coupling brings. The real moments on plutonium, and their order, may be quite different, or they may vanish.", "The magnetic order is undecided, since the lowest states are too close to rank with confidence.", "The gap depends on the order: in r²SCAN+rVV10 and on the same k-points, another state, with opposed spins and no net moment, has a gap that is 0.09 eV wider."], "on_the_method": {"known_error": "We have no test on magnets or on bands as narrow as its electrons' and holes', whose masses depend strongly on the functional, and whose real carriers often hop as small polarons."}}, "run_times": {"this_property": ["r²SCAN+rVV10 single point with band energies, 6 runs (8 atoms, 224 k-points, spin-polarised): from 59 s (bands at 320 k-points) to 2.5 min (bands at 293 k-points) on 16 vCPUs, summing to 9.8 min.", "BoltzTraP2, band interpolation and Boltzmann transport (8 atoms, 9 bands, 593 irreducible k-points): 26 s on 4 vCPUs (AMD EPYC).", "Together these used 2.6 vCPU-hours."]}}